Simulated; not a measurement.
{"formula": "Mg3ZnO4", "space_group": "R-3m", "property": "band gap", "method": {"name": "HSE06, without phonons or spin–orbit coupling, but for the values that name the coupling", "program": "dft"}, "notes": ["Coordinates of k are in the reciprocal axes of the conventional cell."], "structure": {"cell": {"a": 2.987, "c": 29.208}, "sites": [["Mg", "3a", 0, 0, 0], ["Mg", "6c", 0, 0, 0.2503], ["Zn", "3b", 0, 0, 0.5], ["O", "6c", 0, 0, 0.1237], ["O", "6c", 0, 0, 0.3748]], "relaxed_in": "r²SCAN", "starting_structure": "a calculated one from the Materials Project"}, "values": {"band_gap_eV": 5.19, "gap_type": "indirect", "valence_top_at": "zone-boundary point k = (0, 0, 1.5)", "conduction_bottom_at": "Γ", "least_direct_gap_eV": 5.23, "least_direct_gap_at": "Γ", "band_gap_with_spin_orbit_eV": 5.19}, "ground_state": {"method": "r²SCAN", "program": "dft", "energy_above_hull_meV_per_atom": 26, "band_gap_eV": 4.12, "magnetic_order": "none"}, "notes_on_the_results": {"notes": ["Spin–orbit coupling doesn't change the gap in r²SCAN on this structure, and so is taken not to change HSE06's."], "on_the_method": {"known_error": "In our tests on crystals other than halides to which it gave 4 to 6 eV, HSE06 missed 14 measured band gaps by 0.4 eV on average, nearly always too narrow, and 28 edges of absorption by as much, either way."}}, "run_times": {"this_property": ["HSE06 single point with band energies (8 atoms, 100 k-points, bands at 2 k-points): 7 s on 16 vCPUs (AMD EPYC).", "r²SCAN+SOC single point with band energies (8 atoms, 128 k-points, with a search for the band edges over many further k-points): 6 s on 16 vCPUs (AMD EPYC).", "Together these used 3.5 vCPU-minutes.", "Of these, the runs added for a study of the band edges with spin–orbit coupling (methods run: r²SCAN+SOC) used 96 vCPU-seconds.", "A calculation may also rest on runs that weren't added for it."]}}